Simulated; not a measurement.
{"formula": "V2O5", "space_group": "C2/m", "property": "point defect", "of": {"defect": "Mo on V's site"}, "method": {"name": "r²SCAN+rVV10 supercell at one k-point, searched from several starting structures in PBEsol, relaxed in VASP, given its energies by single points in our DFT code, corrected for its size, and set against HSE06's band edges", "program": "VASP 6.6.1 for the supercells' structures, with our DFT code for their energies, our DFT code for the band edges and the permittivity, and pydefect 0.10.1 for the correction", "known_error": "Twenty donors' levels were 0.15 eV from measured ones on average, but the seven deeper than 0.1 eV were 0.4 off and the worst 1.4; formation energies were 0.5 eV off for Schottky and Frenkel pairs, nearly all in halides, and a like calculation of neutral oxygen vacancies was 0.8 eV off. All those tests but the oxygen vacancies' had VASP's energies for the supercells, and not our DFT code's. The cells weren't relaxed again in our DFT code, which would usually change the energies only slightly. A capture's relaxation and emission peak are more sensitive to that."}, "notes": ["Charges from +1 to −1 were calculated, in a supercell of 70 atoms whose images lie 10.4 Å apart. There, at one mean-value k-point, away from Γ, VASP relaxed eight defect structures with PBEsol, and then, with r²SCAN+rVV10, the best at each charge that the defect held. A relaxation stops, often at its first step in the second functional, once it is predicted to gain under 4 meV more in the first or 8 meV in the second, and that gain is counted. One that runs out of steps may have up to 50 meV left. The size correction (after Kumagai and Oba) uses a static permittivity of 5 to 25 by axis.", "Only the nearest neighbours are listed, so longer bonds may be left out. In such a compound of V, HSE06's gap may be too wide as well as too narrow, and the levels' depths err with it. The edges' error also passes into the formation energies of charged states, and of those with a shallow or localised carrier.", "The remaining notes are on the crystal's structure and ground state.", "The gap in r²SCAN+rVV10 is typically 20 to 30% too narrow, by our tests."], "caution": "Some of these results are doubtful; see the notes after them.", "values": {"host_band_gap_eV": 3.14, "stable_charges": [1, 0], "further_charges_may_be_stable": true, "transition_levels": [{"charges": "+1/0", "above_valence_band_eV": 2.57, "below_conduction_band_eV": 0.57, "kind": "electron localised at the defect"}], "formation_energy_with_fermi_level_at_valence_band_top_eV": {"+1": -2.14, "0": 0.42}, "formation_energy_with_fermi_level_in_mid_gap_eV": -0.57, "growth_for_these_energies": {"chemical_potentials_from_elements_at_0_K_eV": {"Mo": -5.15, "V": -6.04}, "in_equilibrium_with": ["solid V₃O₇ from the Materials Project", "solid MoO₃ from the Materials Project"]}, "unpaired_electrons": {"+1": 0, "0": 1}, "capture_of_a_carrier": {"charge_before": 0, "captures": "hole", "zero_phonon_line_eV": 2.57, "relaxation_energy_eV": 0.44, "mean_phonon_energy_meV": 89, "huang_rhys_factor": 4.9, "classical_barrier_to_nonradiative_capture_eV": 2.6, "emission_peak_if_radiative_eV": 2.13, "emission_width_at_300_K_eV": 0.48}}, "structure": {"cell": {"a": 11.509, "b": 3.539, "c": 4.241, "beta": 90.38}, "sites": [["V", "4i", 0.1483, 0, 0.1091], ["O", "2a", 0, 0, 0], ["O", "4i", 0.1467, 0, 0.4811], ["O", "4i", 0.3186, 0, 0.9988]], "relaxed_in": "r²SCAN+rVV10", "starting_structure": "a calculated one from the Materials Project"}, "ground_state": {"method": "r²SCAN+rVV10", "program": "our DFT code", "energy_above_hull_meV_per_atom": 15, "magnetic_order": "none"}, "notes_on_the_results": {"notes": ["Aligned by the mean electrostatic potential, HSE06's valence-band top lies 0.67 eV below r²SCAN+rVV10's, and its conduction-band bottom 0.59 eV above r²SCAN+rVV10's, whose gap is 1.87 eV with the supercell's settings. Unless it is said below, a deep level stays put while those edges move, so its depth changes by that edge's shift.", "The formation energies and levels are from single points in our DFT code with r²SCAN+rVV10, at the same k-point, on the structures that VASP relaxed: the perfect cell's and the defect's at charges of +1 and 0, and also as the trapped electron distorts it. The elements' energies are our DFT code's too, as the chemical potentials are. The structures, the spins, the orbitals that decide which states count and the relaxation that follows a capture are VASP's. So are r²SCAN's own gap and band edges above, and the energy by which the perfect crystal traps a carrier, which therefore compares only roughly with the energies here.", "At the level (+1/0) the electron is localised on a single V (one with 6 O neighbours). Its energy is taken from the orbital that it fills, in the distorted cell with that orbital empty, since r²SCAN would spread it out, and moves with the conduction-band bottom from r²SCAN to HSE06. It isn't known whether the defect can turn negative, since no starting structure put a second electron into the first one's distortion.", "At a charge of +1, it has 4 O at 1.67 to 1.89 Å, where V had 4 O at 1.58 to 1.87 Å. At a charge of 0 the defect has the localised electron. 62% of its orbital is on one V, with 11% on one Mo nearby. The V's 6 bonds to O, of 1.59 to 2.71 Å, lengthen by between 0.01 and 0.11 Å.", "By these energies the crystal can't form from O₂ at 1000 K and 1 bar (−1.10 eV for O), so the growth that needs the least of that gas is taken, whether or not it is the best.", "At a charge of 0 the defect can capture a hole from the valence-band top, which frees 2.57 eV. The atoms then move, by 1.1 amu^½ Å in mass-weighted distance, and give 0.44 eV to phonons, so the emission peaks at 2.13 eV. Of that relaxation, 0.24 eV is the correction for the cell's size, mostly for the ions' polarisation beyond it. The motion and its forces are only those within the cell. By the forces that set off that motion, the phonons' mean energy is 89 meV, and so the Huang–Rhys factor is 4.9. That makes the band 0.46 eV wide at half its height in the cold, and 0.48 eV at 300 K. The two states' parabolas cross 2.6 eV up, which is the classical barrier to capture without light. Any error in HSE06's gap passes into these energies. Stiff modes rule the phonons' mean energy, so the Huang–Rhys factor is a lower bound. The hole is taken from its band's edge, though by this method it first traps itself in this crystal, by 0.32 eV, which would lower the zero-phonon line by as much. In our tests in GaN, this method's emission peaks were 0.15 to 0.9 eV too low.", "Where Mo has a partly filled d or f shell, its levels are less sure, since r²SCAN misplaces such a shell. At a charge of −1 the extra electrons spread widely from each of the search's usual starting structures that settled in PBEsol, whose conduction band lies too low. So four distorted starting structures were relaxed again at a k-point where that band lies 0.13 eV higher. None gave a settled structure with those electrons localised in the gap. A DX centre isn't ruled out.", "Whether the perfect crystal traps an electron as deeply isn't known.", "With the Fermi level less than 2.14 eV above the valence-band top its energy is below zero, so it would form until it had pushed the Fermi level back.", "The remaining notes are on the crystal's structure and ground state.", "The crystal's relaxation began in space group P-1 with 14 atoms in the primitive cell, and ended within 0.03 Å of the higher symmetry of space group C2/m.", "The crystal lies 15 meV per atom above another structure of this formula, one from our own calculations in space group P4/n."]}, "run_times": {"this_property": ["Our DFT code, r²SCAN single point, 2 runs (7 atoms): 4 s (120 k-points) and 8 s (480 k-points) on 4 vCPUs (AMD EPYC).", "Our DFT code, r²SCAN single point with band energies, 3 runs (7 atoms): from 4 s (192 k-points, bands at 4 k-points) to 7 s (120 k-points, bands at 165 k-points) on 4 vCPUs, summing to 16 s.", "Our DFT code, HSE06 single point with band energies (7 atoms, 120 k-points, bands at 3 k-points): 30 s on 16 vCPUs (AMD EPYC).", "Our DFT code, r²SCAN DFPT Γ-point phonons, permittivity and Born charges with their ground state (7 atoms, 200 k-points, further k-points of its own for the field's response): 40 s on 4 vCPUs (Intel Xeon 6975P-C).", "pydefect, finite-size charge corrections, 16 runs: 2 to 4 s each on 4 vCPUs, summing to 36 s.", "Our DFT code, r²SCAN+rVV10 single point, 4 runs (70 atoms, 1 k-point): from 15 s (charged cell) to 82 s (spin-polarised) on 4 vCPUs (Intel Xeon), summing to 2.6 min.", "Our DFT code, r²SCAN+rVV10 single point with band energies, 2 runs (7 atoms, 192 k-points): 4 s (bands at 4 k-points) and 12 s (bands at 20 k-points) on 4 vCPUs (Intel Xeon).", "Its runs, timed or not, include those on the perfect crystal, and any on an element, but not those behind its hull of competing phases."]}}